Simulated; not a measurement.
{"formula": "Ag2BeSnS4", "space_group": "I-42m", "property": "band gap", "method": {"name": "HSE06, without phonons or spin–orbit coupling, but for the values that name the coupling", "program": "dft", "known_error": "In our tests on 80 compounds of Cu or Ag, HSE06 missed the measured gap by 0.35 eV on average, and was usually too narrow."}, "notes": ["The change that spin–orbit coupling makes to the gap is from HSE06 made self-consistent with it."], "structure": {"cell": {"a": 5.25, "c": 12.269}, "sites": [["Ag", "4d", 0, 0.5, 0.25], ["Be", "2a", 0, 0, 0], ["Sn", "2b", 0, 0, 0.5], ["S", "8i", 0.2258, 0.2258, 0.108]], "relaxed_in": "r²SCAN", "starting_structure": "a calculated one, made by putting other elements into a structure from the Materials Project or the Crystallography Open Database and relaxing it with the learned potential PET-OMat"}, "values": {"band_gap_eV": 1.45, "gap_type": "direct", "valence_top_at": "Γ", "conduction_bottom_at": "Γ", "least_direct_gap_eV": 1.45, "band_gap_with_spin_orbit_eV": 1.45, "least_direct_gap_with_spin_orbit_eV": 1.45}, "ground_state": {"method": "r²SCAN", "program": "dft", "energy_above_hull_meV_per_atom": 36, "band_gap_eV": 0.79, "band_gap_with_spin_orbit_eV": 0.78, "magnetic_order": "none"}, "run_times": {"this_property": ["HSE06 single point with band energies (8 atoms, 75 k-points, bands at 2 k-points): 20 s on 16 vCPUs (AMD EPYC).", "HSE06 single point (8 atoms, 32 k-points): 8 s on 16 vCPUs (AMD EPYC).", "HSE06+SOC single point (8 atoms, 32 k-points): 33 s on 16 vCPUs (AMD EPYC).", "Together these used 16 vCPU-minutes."]}}